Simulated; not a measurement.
{"conductor": "Ti (hcp)", "boundary": "(30-34)[1-210] symmetric tilt boundary", "disorientation_deg": 72, "series": ["The resistance of grain boundaries in Ti (hcp): symmetric tilt about [1-210]", "The resistance of grain boundaries in Ti (hcp): twins by 180° about the boundary's normal", "The resistance of the (30-34)[1-210] symmetric tilt boundary in hcp conductors"], "method": "Landauer transmission at zero bias between two semi-infinite perfect crystals, from plane-wave PAW DFT in our DFT code, in r²SCAN, PBEsol and LDA, all on one structure. The junction's potential comes from a slab of 166 atoms, with about 15 Å or more of each crystal, k-points that span 38 Å or more, a Gaussian smearing of 0.1 eV and no search for lower electronic states. Each crystal's potential comes from a bulk run of its own. The plane waves fade out smoothly around 360 eV in r²SCAN, 330 eV in PBEsol and 360 eV in LDA. The conductance per area, G, is averaged over the electrons' energies at 300 K, with the atoms at rest, and is summed over 365 inequivalent k-points in r²SCAN, which the program refined. With G₁ and G₂ the perfect crystals' ballistic conductances, the specific resistance is 1/G − (1/G₁ + 1/G₂)/2, a formula that takes the arriving electrons' directions to be randomised. G is both spins' sum, as if they mixed freely in the crystals. 1 fΩ m² is 10⁻¹⁵ Ω m². In r²SCAN, PBEsol and LDA we left out the program's second self-consistent run, at 300 K and on refined k-points.", "structure_found_by": "The clean boundary is flat, ordered and at 0 K. 3,573 trials on interatomic potentials, ranked by the learned potential PET-MAD, proposed its forms. r²SCAN relaxed the best in a periodic bicrystal, whose boundaries are about 14 Å apart, and this is the lowest that ended soundly, or the simplest that ties with it. It was then set between two perfect crystals at r²SCAN's lattice, which were held at the offset of that bicrystal's grains, and r²SCAN relaxed the 27 Å between them again, in a slab with about 7 Å or more of each.", "tests": "On 15 ordered grain boundaries in 11 conductors, 25 Å of each crystal in the slab changed the resistance by at most 0.5%. Relaxing a region about 10 Å thicker around each of those boundaries changed its resistance by at most 2%. As a second code, SIESTA with TBtrans repeated 200 of our smaller ordered boundaries in PBEsol, on the same structures and by the same formula. Of those, 95 had a guest, and 183 were drawn at random. It gave no result on 2 more. Our DFT code's whole resistance differed from SIESTA's by a median 1.3%, and by at most 20%.", "lab_check": "This method missed its lab check. As a share of what measured polycrystals show for each boundary crossed, which is itself uncertain by up to twofold, the median resistance of clean coincidence boundaries was about 90% in Al, 20% in Cu and 20% in Ni. Against less certain measurements it was about 50% in Au and 80% in Mo. Aluminium's coherent twin resisted 9 times as much as in its one measurement, in each of two programs. Earlier studies by this method missed too, as real boundaries in bulk metals resisted more than the calculated ones.", "doubts": ["Some of these results are doubtful; see the notes after them."], "results": {"r²SCAN": {"specific_resistance_fOhm_m2": 2.61, "conductance_per_fOhm_m2": 0.2383, "perfect_crystal's_ballistic_conductance_per_fOhm_m2": 0.631, "percent_of_channels_reflected": 62.2, "specific_resistance_by_spin_fOhm_m2": {"up": 5.21, "down": 5.24}, "program's_estimate_of_the_k_sum's_error_in_the_conductance_percent": 0.8}, "PBEsol": {"specific_resistance_fOhm_m2": 2.47, "conductance_per_fOhm_m2": 0.2501, "perfect_crystal's_ballistic_conductance_per_fOhm_m2": 0.654, "percent_of_channels_reflected": 61.7, "specific_resistance_by_spin_fOhm_m2": {"up": 4.95, "down": 4.95}, "program's_estimate_of_the_k_sum's_error_in_the_conductance_percent": 0.8}, "LDA": {"specific_resistance_fOhm_m2": 2.45, "conductance_per_fOhm_m2": 0.2519, "perfect_crystal's_ballistic_conductance_per_fOhm_m2": 0.659, "percent_of_channels_reflected": 61.8, "specific_resistance_by_spin_fOhm_m2": {"up": 4.9, "down": 4.9}, "program's_estimate_of_the_k_sum's_error_in_the_conductance_percent": 0.8}}, "range_across_methods_as_percent_of_their_mean": 6.3, "resistivity_that_one_such_boundary_across_a_line_every_10_nm_would_add_uOhm_cm": {"r²SCAN": 26.1, "PBEsol": 24.7, "LDA": 24.5}, "copper_calculated_likewise": {"boundary": "Σ5 (210)[001] symmetric tilt boundary", "specific_resistance_fOhm_m2": {"r²SCAN": 0.142, "PBEsol": 0.14, "LAK": 0.146}, "this_boundary's_over_that": {"r²SCAN": 18, "PBEsol": 18}}, "the_boundary": {"about": "In r²SCAN, for the clean boundary in the periodic bicrystal. A bond joins atoms within 3.52 Å. An atom is disturbed if its neighbours lie, as a root mean square, over a tenth of the shortest bond from their places in either grain.", "lattice_constants_A": [2.936, 2.936, 4.638], "energy_J_m2": 0.67, "excess_volume_A3_per_A2": 0.06, "repeat's_area_A2": 50.6, "the_boundary's_plane_is": "no mirror or glide plane", "disturbed_atoms_per_nm2": 23.7, "net_bonds_missing_per_nm2": 0.0, "shortest_distances_A": {"bicrystal": {"Ti–Ti": 2.55}, "bulk": {"Ti–Ti": 2.87}}}, "its_electrons": {"method": "r²SCAN", "percent_reflected_at_0.15_eV_below_the_Fermi_level_at_it_and_0.15_eV_above": [60, 62, 63], "least_and_most_moment_muB": {"Ti": [-0.47, 0.46]}}, "structure": {"repeat_in_the_plane_A": [[2.9357, 0.0, 0.0], [0.0, 17.2351, 0.0]], "lower_crystal": {"fills_the_heights_below_A": 0.986, "vectors_A": [[-2.9357, 0.0, 0.0], [0.0, -17.2351, 0.0], [1.4679, -5.245, 0.6842]], "atoms_A": [["Ti", 1.468, 11.726, 7.486], ["Ti", 2.936, 10.354, 9.538]]}, "atoms_between_A": [["Ti", 0.0, 4.36, 1.322], ["Ti", 0.0, 7.229, 1.329], ["Ti", 1.468, 16.325, 1.998], ["Ti", 1.468, 1.981, 1.997], ["Ti", 0.0, 11.087, 2.702], ["Ti", 0.0, 13.952, 2.697], ["Ti", 1.468, 5.875, 3.382], ["Ti", 1.468, 8.732, 3.397], ["Ti", 0.0, 0.594, 4.03], ["Ti", 0.0, 3.492, 4.036], ["Ti", 1.468, 12.57, 4.762], ["Ti", 1.468, 15.447, 4.733], ["Ti", 0.0, 7.388, 5.469], ["Ti", 0.0, 10.226, 5.479], ["Ti", 1.468, 2.111, 6.049], ["Ti", 1.468, 5.012, 6.08], ["Ti", 0.0, 14.053, 6.798], ["Ti", 0.0, 16.94, 6.749], ["Ti", 1.468, 11.723, 7.55], ["Ti", 1.468, 8.885, 7.582], ["Ti", 0.0, 3.658, 8.083], ["Ti", 0.0, 6.525, 8.185], ["Ti", 1.468, 1.225, 8.72], ["Ti", 1.468, 15.546, 8.81], ["Ti", 0.0, 13.225, 9.602], ["Ti", 0.0, 10.356, 9.658], ["Ti", 1.468, 5.171, 10.193], ["Ti", 1.468, 7.979, 10.366], ["Ti", 0.0, 2.71, 10.666], ["Ti", 0.0, 17.092, 10.759], ["Ti", 1.468, 14.859, 11.621], ["Ti", 1.468, 11.887, 11.644], ["Ti", 0.0, 9.361, 12.549], ["Ti", 0.0, 6.576, 12.554], ["Ti", 1.468, 4.112, 12.62], ["Ti", 1.468, 1.298, 12.669], ["Ti", 0.0, 13.719, 13.67], ["Ti", 0.0, 16.465, 13.889], ["Ti", 1.468, 11.273, 14.137], ["Ti", 0.0, 2.656, 14.571], ["Ti", 1.468, 7.847, 14.821], ["Ti", 1.468, 5.103, 15.04], ["Ti", 0.0, 9.923, 16.039], ["Ti", 0.0, 12.739, 16.088], ["Ti", 1.468, 0.75, 16.163], ["Ti", 1.468, 15.204, 16.166], ["Ti", 0.0, 3.275, 17.066], ["Ti", 0.0, 6.25, 17.089], ["Ti", 1.468, 8.487, 17.953], ["Ti", 1.468, 11.338, 18.041], ["Ti", 0.0, 16.611, 18.347], ["Ti", 0.0, 13.803, 18.515], ["Ti", 1.468, 1.753, 19.055], ["Ti", 1.468, 4.621, 19.106], ["Ti", 0.0, 6.943, 19.899], ["Ti", 0.0, 9.859, 19.99], ["Ti", 1.468, 15.158, 20.525], ["Ti", 1.468, 12.293, 20.626], ["Ti", 0.0, 0.285, 21.132], ["Ti", 0.0, 3.123, 21.16], ["Ti", 1.468, 8.341, 21.96], ["Ti", 1.468, 5.454, 21.913], ["Ti", 0.0, 13.649, 22.629], ["Ti", 0.0, 10.748, 22.661], ["Ti", 1.468, 1.629, 23.232], ["Ti", 1.468, 16.026, 23.242], ["Ti", 0.0, 6.852, 23.977], ["Ti", 0.0, 3.975, 23.949], ["Ti", 1.468, 12.132, 24.674], ["Ti", 1.468, 9.234, 24.681], ["Ti", 0.0, 0.138, 25.313], ["Ti", 0.0, 14.515, 25.328], ["Ti", 1.468, 5.36, 26.012], ["Ti", 1.468, 2.495, 26.009], ["Ti", 0.0, 10.624, 26.713], ["Ti", 0.0, 7.733, 26.712], ["Ti", 1.468, 15.873, 27.381], ["Ti", 1.468, 13.003, 27.389]], "upper_crystal": {"fills_the_heights_above_A": 27.725, "vectors_A": [[2.9357, 0.0, 0.0], [0.0, 17.2351, 0.0], [-1.4679, 5.245, 0.6842]], "atoms_A": [["Ti", 1.468, 5.509, 21.909], ["Ti", 0.0, 6.882, 23.962]]}}, "notes_on_the_results": {"doubts": ["In PBEsol and LDA: the program warned of lost moment."]}, "run_times": ["r²SCAN relaxation between two leads, in our DFT code (118 atoms): 54 s on one H100.", "r²SCAN transmission in our DFT code (166 atoms): 261 s on one H100.", "PBEsol transmission in our DFT code (166 atoms): 250 s on one H100.", "LDA transmission in our DFT code (166 atoms): 261 s on one H100."]}